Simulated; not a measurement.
{"formula": "Y8Si11", "space_group": "Imm2", "property": "relaxed structure and formation energy", "method": {"name": "r²SCAN", "program": "dft", "known_error": "On alloys and other crystals with few anions or none in our tests, it missed measured formation enthalpies by 0.05 eV per atom and volumes by 1.5% on average. Its competing phases and elements may have used one too. Put on one zero, their energies agreed within 0.13 meV per atom in nine of ten, but about one magnetic run in fifty ended in another state."}, "notes": ["A learned potential took the relaxation's first steps, and DFT finished it. No distortion of lower symmetry was looked for, except any that an order of spins or orbitals brings, so the crystal may be unstable against one.", "The hull is built from a list of measured and predicted phases of these elements, in the same method. Most of those were relaxed by a learned potential and then loosely by DFT, which in a few left the potential's cell as it was.", "In our tests the cohesive energies of 22 transition metals missed by 0.4 eV per atom on average, and a compound carries its elements' errors in proportion.", "The states at the Fermi level are averaged over about 0.1 eV.", "A label such as Y1 counts that element's sites, in the structure's order.", "The formation energy is relative to hcp Y (ferromagnetic in r²SCAN, unlike the real metal; the moments lower it by about 40 meV per atom) and diamond Si.", "Our list of phases has no other structure of this formula, so none was compared."], "structure": {"cell": {"a": 4.233, "b": 7.671, "c": 24.01}, "sites": [["Y", "2a", 0, 0, 0], ["Y", "2a", 0, 0, 0.2731], ["Y", "2b", 0, 0.5, 0.0046], ["Y", "2b", 0, 0.5, 0.2754], ["Y", "4d", 0, 0.2503, 0.8717], ["Y", "4d", 0, 0.2565, 0.1437], ["Si", "2a", 0, 0, 0.3973], ["Si", "2a", 0, 0, 0.5912], ["Si", "2a", 0, 0, 0.6893], ["Si", "2b", 0, 0.5, 0.3993], ["Si", "2b", 0, 0.5, 0.6805], ["Si", "4d", 0, 0.247, 0.4595], ["Si", "4d", 0, 0.256, 0.747], ["Si", "4d", 0, 0.2968, 0.5587]], "relaxed_in": "r²SCAN", "before_relaxation": {"source": "a calculated one from the Open Quantum Materials Database", "space_group": "Imm2", "cell": {"a": 4.238, "b": 7.655, "c": 23.931}, "sites": [["Y", "2a", 0, 0, 0], ["Y", "2a", 0, 0, 0.2727], ["Y", "2b", 0, 0.5, 0.0044], ["Y", "2b", 0, 0.5, 0.2752], ["Y", "4d", 0, 0.2503, 0.8716], ["Y", "4d", 0, 0.2571, 0.1436], ["Si", "2a", 0, 0, 0.3966], ["Si", "2a", 0, 0, 0.5897], ["Si", "2a", 0, 0, 0.6886], ["Si", "2b", 0, 0.5, 0.3992], ["Si", "2b", 0, 0.5, 0.6787], ["Si", "4d", 0, 0.2467, 0.4605], ["Si", "4d", 0, 0.2563, 0.7469], ["Si", "4d", 0, 0.3083, 0.5608]]}}, "values": {"formation_energy_eV_per_atom": -0.786, "energy_above_hull_meV_per_atom": 4, "cohesive_energy_eV_per_atom": 5.22, "band_gap_eV": 0.0, "states_at_fermi_level_per_eV_per_atom": 0.38, "unenhanced_sommerfeld_coefficient_mJ_per_K2_per_mol_of_atoms": 0.9, "density_g_per_cm3": 4.35, "volume_Å3_per_atom": 20.52, "magnetic_order": "none", "dimensions_of_bonding": 3, "is_polar": true, "nearest_neighbours_Å": {"Si–Si": 2.35, "Y–Si": 2.89}, "neighbours": {"Y1": "10 Si (4 at 2.98, 4 at 3.03 and 2 at 3.21 Å) and 2 Y at 3.63 Å", "Y2 and Y4": "7 Si at 2.89 to 3.07 Å and 6 Y at 3.67 to 3.71 Å", "Y3": "12 Si at 2.97 to 3.37 Å", "Y5": "7 Si (2 at 2.92, 2 at 2.93 and 3 at 2.99 Å) and 8 Y at 3.63 to 3.84 Å", "Y6": "10 Si at 2.97 to 3.26 Å and 4 Y at 3.67 to 3.83 Å", "Si1, Si4 and Si7": "2 Si at 2.40 to 2.46 Å (104 to 107° apart) and 7 Y at 2.89 to 3.33 Å", "Si2 and Si3": "3 Si at 2.35 to 2.41 Å and 6 Y at 2.96 to 3.09 Å", "Si5": "2 Si at 2.46 Å (99° apart) and 6 Y (4 at 3.02 and 2 at 3.07 Å)", "Si6": "3 Si (2 at 2.41 and 1 at 2.42 Å) and 6 Y (2 at 2.99, 2 at 3.03 and 2 at 3.04 Å)", "Si8": "2 Si at 2.41 Å (100° apart) and 6 Y (2 at 2.97, 2 at 2.98 and 2 at 3.37 Å) [2 more Si at 3.12 to 3.32 Å]"}, "lowest_mixture_of_other_formulas": [{"formula": "Y3Si5", "space_group": "P-62c", "share_of_atoms": 0.632, "formation_energy_eV_per_atom": -0.725, "structure_is_from": "our own calculations"}, {"formula": "YSi", "space_group": "Cmcm", "share_of_atoms": 0.368, "formation_energy_eV_per_atom": -0.9, "structure_is_from": "the Materials Project"}], "energy_above_that_mixture_meV_per_atom": 4}, "notes_on_the_results": {"notes": ["The relaxed crystal is itself among the listed phases, one from OQMD.", "No lower state came from starting with parallel or opposed spins."]}, "run_times": {"relaxation_and_ground_state": ["The learned potential PET-MAD, first guess at the structure, which DFT may not use (19 atoms): 13 s on 4 vCPUs (AMD EPYC).", "r²SCAN single point, 11 runs (19 atoms): from 23 s (96 k-points, light settings) to 92 s (96 k-points, spin-polarised, light settings) on 4 vCPUs, summing to 8.7 min.", "r²SCAN single point, 2 runs (38 atoms, spin-polarised, light settings): 45 s (48 k-points) and 55 s (72 k-points) on 16 vCPUs.", "r²SCAN relaxation (19 atoms, 135 k-points, 5 steps): 22 s on 16 vCPUs (AMD EPYC).", "r²SCAN single point with band energies (19 atoms, 135 k-points, bands at 117 k-points): 21 s on 16 vCPUs (AMD EPYC).", "Together these used 74 vCPU-minutes."]}}